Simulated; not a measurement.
{"formula": "CaPdP2O7", "space_group": "Imma", "property": "point defect", "of": {"defect": "O vacancy", "site": ["O", "16j", 0.2192, 0.1374, 0.4434]}, "method": {"name": "HSE06 supercell at one k-point, with the atoms held where r²SCAN left them after a search in PBEsol, and corrected for its size", "program": "VASP 6.6.1, with our DFT code for the band gap and the permittivities, and pydefect 0.10.1 for the correction", "known_error": "Seven anion vacancies' levels were 0.5 eV from measured ones on average."}, "notes": ["VASP then ran HSE06 on one of the defect's structures and on the perfect cell, with the atoms held. Those are the states that were stable in r²SCAN or might become so, and the hybrid hasn't tested any other charge. The valence-band top is the perfect cell's highest level, moved by r²SCAN's step from its k-point to the true top, and the gap of 2.4 eV is HSE06's by our DFT code.", "Only the nearest neighbours are listed, so longer bonds may be left out."], "caution": "Some of these results are doubtful; see the notes after them.", "values": {"host_band_gap_eV": 2.37, "stable_charges": [0], "further_charges_may_be_stable": true, "transition_levels": []}, "structure": {"cell": {"a": 5.873, "b": 12.963, "c": 7.26}, "sites": [["Ca", "4a", 0, 0, 0], ["Pd", "4c", 0.25, 0.25, 0.25], ["P", "8h", 0, 0.1398, 0.5616], ["O", "4e", 0, 0.25, 0.6632], ["O", "8h", 0, 0.0574, 0.7031], ["O", "16j", 0.2192, 0.1374, 0.4434]], "relaxed_in": "r²SCAN", "starting_structure": "a calculated one from the Materials Cloud three-dimensional crystals database, as copied in the data set Massive Atomic Diversity"}, "ground_state": {"method": "r²SCAN", "program": "our DFT code", "energy_above_hull_meV_per_atom": 0, "magnetic_order": "none"}, "notes_on_the_results": {"notes": ["Charges from +2 to 0 were calculated, in a supercell of 110 atoms whose images lie 11.5 Å apart. There, at one mean-value k-point, away from Γ, VASP relaxed six defect structures with PBEsol, and then, with r²SCAN, the best at each charge that the defect held. A relaxation stops, often at its first step in the second functional, once it is predicted to gain under 4 meV more in the first or 8 meV in the second, and that gain is counted. One that runs out of steps may have up to 50 meV left. The size correction (after Kumagai and Oba) uses a static permittivity of 6.6 to 15.7 by axis. Of three sites it is on the one that is lowest at a charge of +2, by 0.64 and 0.66 eV in PBEsol. Its other charges were started only there, and on another site its levels may differ.", "The defect is neutral at every Fermi level, with no level found in the gap. No positive state was found to be stable in the gap. No negative state was found to be stable in the gap.", "Counting from the valence-band top, the study from r²SCAN's energies, in the same gap, has no level in the gap.", "At a charge of 0, one O atom nearby moves 1.2 Å, to lie between two empty sites, and then has 1 P at 1.49 Å.", "No run was made at a negative charge, since the search stops where PBEsol shows no level of the defect's own for more electrons, so such a state isn't ruled out.", "The remaining notes are on the crystal's structure and ground state.", "In our tests on compounds of Rh, Ir, Pd, Pt or Au with oxygen or a halogen, so narrow a gap in r²SCAN was typically 45 to 65% narrower than HSE06's, which may itself be too wide."]}, "run_times": {"this_property": ["Our DFT code, r²SCAN single point (22 atoms, 32 k-points): 9 s on 4 vCPUs (AMD EPYC).", "Our DFT code, HSE06 single point with band energies (22 atoms, 75 k-points, bands at 2 k-points): 2.6 min on 16 vCPUs (AMD EPYC).", "Our DFT code, r²SCAN single point with band energies (22 atoms, 75 k-points, bands at 4 k-points): 14 s on 4 vCPUs (AMD EPYC).", "Our DFT code, r²SCAN DFPT Γ-point phonons, permittivity and Born charges with their ground state (22 atoms, 135 k-points, further k-points of its own for the field's response): 3.1 min on 16 vCPUs (AMD EPYC).", "pydefect, finite-size charge corrections, 5 runs: 3 s each on 4 vCPUs (AMD EPYC), summing to 15 s.", "Its runs, timed or not, include those on the perfect crystal, and the semilocal search for the defect's structures."]}}